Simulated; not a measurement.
{"formula": "PdSnBi", "space_group": "F-43m", "property": "optical response and colour of a metal", "method": {"name": "r²SCAN+rVV10", "program": "dft", "known_error": "In our tests on 21 metals, its reflectance near 633 nm missed the measured one by 4 percentage points in the median, but by 19 to 28 in copper, TiN and AuAl₂, and in an earlier test by 38 in VN."}, "notes": ["The spectrum is that of independent particles, without local fields or spin–orbit coupling. The free electrons' damping isn't calculated, but taken as 0.1 eV. The transitions between bands are smeared by 0.1 eV, and their lifetimes, which would smooth peaks and dips, are left out.", "A reflectance is a flat surface's at normal incidence, and the colour is that of its mirror reflection in daylight. They and ε are means over polarisations. The film is free-standing and has that mean ε, and the sunlight is AM1.5G. The sphere is far smaller than the wavelength, and a value for a range is a mean over photon energy. The dip is the lowest clear local minimum from 390 to 750 nm, and its place is only rough.", "The lowest plasmon is taken as the first energy at which ε₁ rises through zero with an ε₂ under 2, or under 5 if that zero is sharp. The strongest peak of energy loss can lie far higher. Over 8 eV ε₁ often grazes zero, so the plasmon can be many eV wide, and another zero could have counted. Its energy hasn't been tested against measurement."], "values": {"unscreened_plasma_energy_of_free_electrons_eV": 6.88, "lowest_plasmon_eV": 12.42, "interband_onset_eV": null, "reflectance_percent": {"450 nm": 62, "550 nm": 66, "633 nm": 63, "650 nm": 65}, "permittivity_at_633_nm": {"ε1": -8.6, "ε2": 17}, "dip_in_reflectance": {"wavelength_nm": 610, "reflectance_percent": 61}, "interband_ε2": {"0.5 eV": 40, "0.75 eV": 23, "1 eV": 27, "1.25 eV": 35, "1.5 eV": 30, "2 eV": 18, "3 eV": 9.5, "5 eV": 6.8}, "plasmonic_quality_−ε1/ε2_at_633_nm": 0.49, "colour_CIELAB": {"L*": 84, "a*": -4, "b*": 2, "C*": 4}, "sunlight_absorbed_by_an_opaque_piece_percent": 30, "daylight_through_a_10_nm_film_percent": 21, "absorption_of_a_small_sphere_in_water_um2_per_um3": {"400 to 700 nm": 17, "700 to 1350 nm": 3.7}, "mean_interband_ε2_from_800_to_2500_nm": 30}, "structure": {"cell": {"a": 6.635}, "sites": [["Pd", "4a", 0, 0, 0], ["Sn", "4c", 0.25, 0.25, 0.25], ["Bi", "4d", 0.75, 0.75, 0.75]], "relaxed_in": "r²SCAN+rVV10", "starting_structure": "a calculated one from the Alexandria database"}, "ground_state": {"method": "r²SCAN+rVV10", "program": "dft", "energy_above_hull_meV_per_atom": 125, "magnetic_order": "none"}, "notes_on_the_results": {"notes": ["The mean ε₁ first rises through zero at 3.89 eV, but with an ε₂ of 7.2 that is too damped to count as a plasmon. The lowest zero that is sharp, or has little loss, is the plasmon at 12.42 eV.", "Up to 8 eV, the mean ε₂ of the transitions between bands has local peaks of 36 at 1.3 eV and 15 at 4.3 eV. It is already over 1 at 0.3 eV, the lowest energy that is looked at, so no onset is given. A clear window, in which it stays under 1 just above the plasmon, is looked for only where the plasmon lies under 5 eV.", "Between 0.5 and 5 eV, a small sphere of it in water absorbs with its most prominent peak at 3.68 eV, where its cross-section for each volume is 52 μm² per μm³ and ε is −2.0 + 7.2i. By 5 eV that cross-section has risen further, to 76. The sphere's plasmon needs ε₁ near −3.5 and a small ε₂."]}, "run_times": {"this_property": ["r²SCAN+rVV10 single point with independent-particle optics (3 atoms, 9×9×9 k-mesh, 51 bands, k·p interpolation between the k-points): 47 s on 4 vCPUs (Intel Xeon)."]}}